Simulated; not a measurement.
{"formula": "Mn5Pt6Al", "space_group": "Cmmm", "property": "Bader charges", "method": {"name": "r²SCAN, with Bader's analysis of the density", "program": "our DFT code", "known_error": "In our tests on over 100 crystals, our DFT code's and VASP's mean charges of an element differed by 0.01 e in the median, and by about 0.3 e at most, in perchlorates, where our DFT code's match a calculation with all the electrons."}, "notes": ["Sites are numbered by element in the order of the structure's list, and are given only where an element's atoms differ by 0.05 e or more.", "A Bader charge is not an oxidation state: in a salt it's usually smaller, and in an alloy it also counts how the atoms share the space.", "Our own script averages the atoms' charges, and gives any maximum of the density on a bond between two like atoms of a non-metal or metalloid to those atoms.", "Electrons between the atoms, as in an electride, count as an atom's unless the density has a maximum there.", "The values leave out spin–orbit coupling.", "The remaining notes are on the crystal's structure and ground state.", "r²SCAN can give a metal moments that are too large, or that the real one lacks, and can choose the wrong order.", "r²SCAN's large moments on Mn made several metals' volumes over 5% too large in our tests."], "caution": "The crystal's structure or ground state is in some doubt; see the notes after the results.", "structure": {"cell": {"a": 4.058, "b": 12.179, "c": 7.145}, "sites": [["Mn", "2a", 0, 0, 0], ["Mn", "4i", 0, 0.3337, 0], ["Mn", "4j", 0, 0.3309, 0.5], ["Pt", "4l", 0, 0.5, 0.2597], ["Pt", "8n", 0, 0.1652, 0.2535], ["Al", "2d", 0, 0, 0.5]], "relaxed_in": "r²SCAN", "starting_structure": "a calculated one from the Alexandria database"}, "values": {"mean_charges_e": {"Mn": 0.97, "Pt": -1.16, "Al": 2.08}, "charges_of_unlike_sites_e": {"Pt1": -1.23, "Pt2": -1.12}, "mean_basin_volumes_Å3": {"Mn": 10.2, "Pt": 20.1, "Al": 5.4}}, "ground_state": {"method": "r²SCAN", "program": "our DFT code", "energy_above_hull_meV_per_atom": 20, "magnetic_order": "antiferromagnetic"}, "notes_on_the_results": {"notes": ["The remaining notes are on the crystal's structure and ground state.", "In its magnetic order, a distortion strains the crystal by up to 0.5% and shifts atoms by up to 0.02 Å, which is averaged out in the structure that is given."]}, "run_times": {"this_property": ["Our DFT code, r²SCAN single point with Bader charges (24 atoms, 288 k-points, spin-polarised): 2.0 min on 16 vCPUs (Intel Xeon)."]}}